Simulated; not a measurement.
{"material": "amorphous Ti₇₃Hf₂₇ oxide", "family": "amorphous high-κ oxides", "design": {"base": "Ti", "second": "Hf", "second_percent": 27, "third": null, "third_percent": 0, "fourth": null, "fourth_percent": 0, "nitrogen": 0}, "nominal_atomic_percent": {"Hf": 9.0, "O": 66.67, "Ti": 24.33}, "method": "One cell of this glass, which learned potentials quenched from the melt and DFT then relaxed. One cell's values scatter about the glass's. Springs kept the hot anions from pairing. So fast a quench leaves more disorder than a real glass has, and the composition may really crystallise or unmix. VASP then calculated the cells in r²SCAN+rVV10 at one k-point, without spin. A cell counts as relaxed if no force is over 0.15 eV/Å. A learned potential proposes how the ions follow a strain or a field, and directions in which it slides are pinned. That can leave one cell's modulus a fifth too high. The moduli are Voigt's averages, an upper bound. Neighbours are counted within 1.32 times the cation's usual distance to its three nearest anions, and their means are over the cations. The mean bond length averages each kind of bond's median. The formation energy is from the elements' crystals and molecules, whose runs had their own cutoff and k-meshes, with no correction. The electrons' responses are plain r²SCAN's. The spectrum is of independent electrons on a finer mesh, with the empty bands raised by HSE06's shift. Tauc's line is fitted where α is 30,000 to 200,000 per cm, and no gap is given where it ends well below the cells' lowest transitions. The index is at 633 nm, from ε∞ in a finite field, with that spectrum's dispersion.", "check_against_measurements": {"summary": "Against measurements on dense films and bulk glasses of oxides and oxynitrides, this method's mean error, and its root-mean-square error in a change, were: density 1% low and 5% (45 cases); Young's modulus 18% low and 21% (29 cases); index 1% high and 3% (34 cases); dielectric constant κ 3% low and 37% (76 cases); Tauc gap 13% low and 23% (31 cases, and 1 with no value). Over amorphous materials of all sorts, they were 1% high and 2% for 50 bond lengths, and 1% high and 13% for 53 coordination numbers. No formation energy or thermal conductivity was compared.", "properties": {"density": {"bar": "met", "least_change_taken_as_resolved": "12%"}, "Young's modulus": {"bar": "missed, with an error in a change of 21% (23% among films), against a bar of 11% and 64% for predicting no change", "least_change_taken_as_resolved": "26%"}, "refractive index": {"bar": "missed, with an error in a change of 4.1% among films, against a bar of 3.5% and 19% for predicting no change", "least_change_taken_as_resolved": "7%"}, "dielectric constant κ": {"bar": "missed, with an error in a change of 37% (45% among films), against a bar of 15% and 90% for predicting no change", "least_change_taken_as_resolved": "57%"}, "Tauc gap": {"bar": "missed, with an error in a change of 23%, against a bar of 9% and 39% for predicting no change", "least_change_taken_as_resolved": "26%"}, "mean bond length": {"bar": "missed, with an error in a change of 2.7% among films, against a bar of 2% and 22% for predicting no change", "least_change_taken_as_resolved": "4%"}, "mean coordination number": {"bar": "missed, with an error in a change of 13% (15% among films), against a bar of 10% and 69% for predicting no change", "least_change_taken_as_resolved": "17%"}}}, "atoms_in_the_cell": {"Hf": 9, "O": 68, "Ti": 25}, "density_g_per_cm3": 5.461, "youngs_modulus_gpa": 116.381, "mean_coordination": 5.794, "mean_bond_length_angstrom": 1.985, "formation_energy_ev_per_atom": -3.416, "static_dielectric_constant": 25.837, "refractive_index": 2.321, "tauc_gap_ev": 4.046, "bulk_modulus_gpa": 102.366, "shear_modulus_gpa": 44.403, "electronic_dielectric_constant": 5.1, "hse06_gap_between_levels_at_gamma_ev": 4.032, "failures": [], "structure_from_the_learned_potential": {"cubic_cell_side_angstrom": 10.546, "positions_angstrom": {"Hf": [[8.735, 4.266, 6.076], [8.845, 0.565, 4.047], [8.8, 7.554, 6.718], [0.978, 9.119, 1.773], [5.211, 3.399, 2.931], [1.698, 4.019, 4.175], [4.167, 0.754, 1.539], [7.446, 10.165, 8.941], [1.333, 1.169, 9.693]], "O": [[10.227, 0.408, 5.598], [2.157, 5.106, 5.866], [0.831, 8.151, 10.348], [3.42, 4.682, 3.165], [6.841, 3.738, 0.212], [1.391, 2.883, 0.073], [5.95, 8.555, 5.818], [2.5, 0.059, 5.089], [3.482, 6.946, 2.027], [3.359, 0.681, 10.184], [5.32, 5.368, 4.992], [3.32, 7.176, 4.949], [1.344, 4.114, 8.186], [5.316, 2.114, 9.119], [5.544, 9.776, 1.123], [9.312, 5.024, 2.008], [7.606, 9.747, 2.935], [6.929, 8.054, 8.459], [3.007, 9.599, 1.814], [0.676, 8.469, 6.192], [5.474, 9.994, 8.624], [1.243, 9.945, 8.443], [3.518, 8.184, 10.0], [1.444, 8.279, 3.748], [0.679, 0.155, 0.662], [3.421, 8.992, 7.463], [8.909, 1.823, 2.485], [5.491, 7.995, 3.18], [7.386, 1.144, 7.636], [6.594, 4.907, 8.742], [8.578, 5.211, 4.288], [2.652, 2.712, 5.428], [2.654, 1.859, 7.999], [10.528, 10.224, 3.217], [5.029, 6.671, 7.759], [0.521, 3.377, 2.597], [10.214, 5.412, 10.066], [10.208, 1.34, 8.445], [4.823, 1.029, 6.521], [5.924, 7.47, 0.536], [7.318, 3.707, 2.67], [9.612, 7.21, 8.573], [9.225, 4.216, 8.045], [10.179, 5.982, 6.439], [7.68, 0.806, 10.526], [6.832, 3.607, 6.577], [1.787, 5.287, 0.913], [10.384, 3.552, 4.961], [7.209, 0.16, 5.174], [3.467, 2.009, 2.99], [4.232, 3.45, 0.811], [7.87, 6.079, 10.483], [10.118, 7.585, 1.834], [0.701, 5.925, 3.939], [8.358, 8.796, 0.103], [4.793, 0.002, 3.715], [4.518, 5.599, 10.123], [7.518, 6.04, 6.564], [8.865, 9.484, 7.586], [5.931, 1.764, 1.834], [5.551, 5.375, 2.248], [8.275, 2.425, 4.951], [1.744, 6.755, 8.044], [4.344, 4.133, 7.719], [9.069, 7.877, 4.71], [5.423, 2.488, 4.656], [7.738, 7.064, 2.425], [9.203, 3.136, 0.164]], "Ti": [[6.145, 6.616, 9.42], [9.742, 7.361, 10.427], [9.485, 6.693, 3.407], [5.19, 3.844, 9.719], [7.147, 8.664, 1.48], [3.827, 1.286, 4.838], [5.161, 8.487, 7.407], [0.31, 5.594, 8.183], [2.701, 3.624, 7.123], [7.341, 5.407, 1.731], [9.255, 3.595, 3.349], [4.237, 8.331, 1.073], [4.234, 0.925, 8.419], [8.425, 4.41, 9.656], [1.003, 9.697, 4.776], [6.655, 1.75, 6.11], [4.464, 6.517, 3.744], [1.524, 6.897, 5.321], [2.199, 8.351, 8.72], [5.784, 5.163, 6.717], [3.508, 5.225, 1.181], [10.363, 10.517, 7.395], [0.38, 4.066, 0.842], [6.094, 9.46, 4.198], [7.656, 2.156, 1.098]]}}, "structure_relaxed_by_dft": {"cubic_cell_side_angstrom": 10.577, "positions_angstrom": {"Hf": [[8.741, 4.299, 6.09], [8.871, 0.557, 4.046], [8.785, 7.582, 6.754], [0.972, 9.134, 1.76], [5.227, 3.389, 2.939], [1.69, 4.044, 4.198], [4.198, 0.719, 1.573], [7.477, 10.198, 8.959], [1.359, 1.174, 9.714]], "O": [[10.231, 0.384, 5.594], [2.133, 5.111, 5.909], [0.841, 8.135, 10.366], [3.423, 4.692, 3.173], [6.854, 3.774, 0.239], [1.367, 2.89, 0.081], [6.035, 8.613, 5.895], [2.477, 0.093, 5.079], [3.545, 6.962, 2.008], [3.397, 0.709, 10.224], [5.3, 5.38, 5.042], [3.295, 7.173, 4.949], [1.345, 4.136, 8.234], [5.357, 2.162, 9.141], [5.557, 9.778, 1.168], [9.341, 5.043, 2.029], [7.628, 9.757, 2.959], [6.963, 8.088, 8.5], [3.014, 9.602, 1.76], [0.688, 8.516, 6.18], [5.483, 10.038, 8.655], [1.28, 9.972, 8.463], [3.552, 8.201, 9.959], [1.466, 8.33, 3.701], [0.689, 0.135, 0.627], [3.422, 8.966, 7.425], [8.927, 1.829, 2.495], [5.536, 7.97, 3.287], [7.395, 1.125, 7.643], [6.62, 4.931, 8.776], [8.595, 5.23, 4.293], [2.675, 2.741, 5.442], [2.677, 1.877, 8.034], [10.529, 10.23, 3.198], [5.068, 6.701, 7.798], [0.518, 3.405, 2.615], [10.241, 5.417, 10.09], [10.281, 1.341, 8.442], [4.832, 1.053, 6.545], [5.955, 7.509, 0.536], [7.34, 3.706, 2.681], [9.61, 7.206, 8.597], [9.241, 4.244, 8.063], [10.174, 6.01, 6.458], [7.696, 0.806, 10.552], [6.844, 3.62, 6.605], [1.783, 5.312, 0.939], [10.409, 3.595, 4.982], [7.225, 0.19, 5.166], [3.515, 2.005, 3.002], [4.249, 3.48, 0.813], [7.897, 6.097, 10.524], [10.135, 7.606, 1.83], [0.697, 5.965, 3.979], [8.389, 8.816, 0.112], [4.8, 10.549, 3.752], [4.551, 5.628, 10.175], [7.523, 6.056, 6.588], [8.919, 9.51, 7.633], [5.949, 1.771, 1.824], [5.574, 5.381, 2.282], [8.311, 2.451, 4.968], [1.703, 6.799, 7.976], [4.338, 4.169, 7.751], [9.08, 7.883, 4.734], [5.456, 2.48, 4.659], [7.76, 7.066, 2.418], [9.208, 3.162, 0.173]], "Ti": [[6.173, 6.65, 9.462], [9.775, 7.373, 10.453], [9.504, 6.712, 3.414], [5.214, 3.874, 9.767], [7.193, 8.681, 1.497], [3.838, 1.29, 4.871], [5.175, 8.524, 7.45], [0.291, 5.606, 8.189], [2.698, 3.641, 7.156], [7.352, 5.393, 1.743], [9.279, 3.599, 3.369], [4.242, 8.346, 1.018], [4.271, 0.965, 8.462], [8.441, 4.436, 9.68], [1.003, 9.713, 4.751], [6.679, 1.771, 6.114], [4.48, 6.521, 3.764], [1.524, 6.9, 5.384], [2.208, 8.37, 8.699], [5.791, 5.175, 6.761], [3.507, 5.229, 1.196], [10.419, 10.537, 7.394], [0.372, 4.088, 0.849], [6.123, 9.48, 4.237], [7.68, 2.16, 1.1]]}}, "run_times": ["melt and quench on the learned potential PET-MAD-S 1.6 (with VASP's single points, to correct its pressure), 6 runs (99 to 102 atoms): 4,792 to 8,827 s each on 4 vCPUs (AMD EPYC, Intel Xeon).", "r²SCAN+rVV10 relaxation in VASP, 6 runs (99 to 102 atoms): 364 to 2,160 s each on 16 vCPUs (AMD EPYC, Intel Xeon).", "r²SCAN response to a field in VASP, 4 runs (99 to 102 atoms): 1,251 to 1,629 s each on 16 vCPUs (AMD EPYC).", "r²SCAN+rVV10 force constants in VASP, 4 runs (99 to 102 atoms): 734 to 1,668 s each on 16 vCPUs (AMD EPYC, Intel Xeon).", "r²SCAN+rVV10 elastic constants in VASP, 6 runs (99 to 102 atoms): 917 to 2,945 s each on 16 vCPUs (AMD EPYC, Intel Xeon).", "HSE06 levels in VASP, 4 runs (99 to 102 atoms): 288 to 509 s each on 16 vCPUs (AMD EPYC, Intel Xeon).", "r²SCAN optical spectrum in VASP, 4 runs (99 to 102 atoms): 940 to 1,114 s each on 16 vCPUs (AMD EPYC, Intel Xeon)."]}